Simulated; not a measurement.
{"formula": "LaFe4Al", "space_group": "Cmmm", "property": "orbital make-up of the electronic states", "method": {"name": "r²SCAN, with Löwdin's projections of the states", "program": "our DFT code", "known_error": "In our tests on 61 crystals, our DFT code and VASP agreed within 0.05 eV on a centre and 1 point on a share nine times in ten, but another choice of orbitals often changes a share by 10 to 60% of itself, and typically moves a centre by 0.1 eV, or by 0.3 for an early metal's d and 0.7 for a metal's p."}, "notes": ["Our DFT code projects the states on free atoms' orbitals, made orthogonal by Löwdin's method, and our own script averages over energy, so counts and shares are approximate.", "A shell's centre is the mean energy of the middle 80% of its filled states, over all its element's atoms, and its marks are the means around their 10% and 90% points. Its count includes its share of the bonds, so a formally empty shell has one too.", "Energies are from the Fermi level, and states are counted down to −12 eV, or −17 for La 5d and Al 3p. A shell may have gaps between its marks, so its centre is a mean and needn't be a level. Weight in a distant band can pull a mark far out, and the centre too.", "Densities of states are of both spins, and are converged to about 5%, except beside narrow peaks and in dips. Those at the Fermi level are averaged over about 0.1 eV, so beside a steep edge they take in its tail.", "The rest of the states lies in shells that aren't named, such as most elements' outer s, or in no orbital, as between the atoms. Most metals' empty p shells aren't projected on, so their neighbours' counts and shares take in part of that weight.", "The d shell of La is wide enough to take in part of the neighbours' states, so its weight in the filled states and at the Fermi level can be too high.", "The f shell of La is empty in the free atom, so its count is mixed in from other states, and its weight in the filled states and at the Fermi level depends much on the projection.", "The remaining notes are on the crystal's structure and ground state.", "r²SCAN puts the magnetic metals Cr, Fe and Co too low in energy beside many of their compounds, so one that has been made can seem unstable, most of all where that element is among its competing phases.", "r²SCAN can give a metal moments that are too large, or that the real one lacks, and can choose the wrong order."], "values": {"filled_shells": {"La 5d": {"electrons_per_atom": 2.5, "centre_eV": -2.34, "lower_mark_eV": -5.3, "upper_mark_eV": -0.5}, "La 4f": {"electrons_per_atom": 0.2, "centre_eV": -1.61, "lower_mark_eV": -3.7, "upper_mark_eV": -0.3}, "Fe 3d": {"electrons_per_atom": 6.7, "centre_eV": -2.41, "lower_mark_eV": -4.1, "upper_mark_eV": -0.7}, "Al 3p": {"electrons_per_atom": 2.6, "centre_eV": -2.76, "lower_mark_eV": -6.2, "upper_mark_eV": -0.6}}, "states_at_the_fermi_level_per_eV_per_atom": 0.61, "mean_states_per_eV_per_atom_in_ranges_from_the_fermi_level": {"−1.5 to 0 eV": 1.15, "−0.3 to 0 eV": 0.61, "0 to 0.3 eV": 0.64, "0 to 1.5 eV": 0.76}, "shares_at_the_fermi_level_percent": {"Fe 3d": 65, "La 5d": 12, "Al 3p": 6, "La 4f": 2, "the rest": 16}, "states_at_the_fermi_level_per_eV_per_atom_of_its_element": {"La 5d": 0.43, "La 4f": 0.063, "Fe 3d": 0.59, "Al 3p": 0.21}}, "structure": {"cell": {"a": 5.271, "b": 9.321, "c": 3.998}, "sites": [["La", "2a", 0, 0, 0], ["Fe", "4f", 0.25, 0.25, 0.5], ["Fe", "4i", 0, 0.3202, 0], ["Al", "2c", 0.5, 0, 0.5]], "relaxed_in": "r²SCAN", "starting_structure": "a guess, made by putting other elements into another crystal's structure, and relaxing or resizing it with learned potentials"}, "ground_state": {"method": "r²SCAN", "program": "our DFT code", "energy_above_hull_meV_per_atom": 120, "magnetic_order": "antiferromagnetic"}, "notes_on_the_results": {"notes": ["Within 1.5 eV of the Fermi level the density of states, per eV and atom and averaged over about 0.1 eV, is highest (1.70) at −1.05 eV. Within 1.5 eV of the Fermi level it is lowest (0.58) at −0.05 eV."]}, "run_times": {"this_property": ["Our DFT code, r²SCAN single point with density of states (12 atoms, 252 k-points, 1,547-point k-mesh for the density of states, spin-polarised): 44 s on 16 vCPUs (AMD EPYC)."]}}